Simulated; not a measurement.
{"formula": "ZrFeCo2", "space_group": "R-3m", "property": "magnetic ground state among collinear orders", "method": {"name": "r²SCAN", "program": "dft", "known_error": "On metals of V to Ni other than oxides and halides in our tests, it told rightly whether a magnet has a net moment or is an antiferromagnet in 82 of 96, made strong magnets' net moments 14% too large on average, and gave moments to 13 of 22 that have no magnetic order. Its competing phases and elements may have used any of our builds. Put on one zero, their energies agreed within 0.13 meV per atom in nine of ten, but about one magnetic run in fifty ended in another state."}, "notes": ["The moments are spins alone, and a site's is that within a sphere whose radius is about 0.4 of its atom's shortest bond.", "A label such as Zr1 counts that element's sites, in the structure's order.", "Moments that are too large can reverse the polarisation's sign, as they do in iron.", "r²SCAN puts the magnetic metals Cr, Fe and Co too low in energy beside many of their compounds, so one that has been made can seem unstable, most of all where that element is among its competing phases.", "In our tests r²SCAN made most magnetic metals' net moments too large, a few by over half. A weak moment can be several times too large, and even a large one may not be real."], "caution": "Some of these results are doubtful; see the notes after them.", "structure": {"cell": {"a": 4.944, "c": 23.235}, "sites": [["Zr", "3a", 0, 0, 0], ["Zr", "6c", 0, 0, 0.1409], ["Fe", "3b", 0, 0, 0.5], ["Fe", "6c", 0, 0, 0.3343], ["Co", "18h", 0.1646, 0.8354, 0.2497]], "relaxed_in": "r²SCAN", "starting_structure": "a calculated one from the Alexandria database"}, "values": {"magnetic_order": "ferrimagnetic", "kind_of_order_is_decided_in_this_method": true, "net_moment_μB_per_formula_unit": 4.52, "magnetisation_T": 0.96, "site_moments_μB": {"Zr1": -0.55, "Zr2": -0.49, "Fe1": 2.59, "Fe2": 2.77, "Co": 1.53}, "spin_polarisation_at_fermi_level_percent": -43, "list_of_orders": [{"order": "parallel spins on Fe1, Fe2 and Co with Zr1 opposed", "energy_meV_per_magnetic_atom": 0}, {"order": "spins opposed in none of the Co–Fe2 pairs at 2.40 Å, none of the Co–Fe1 pairs at 2.41 Å and 2/3 of the Co–Fe2 pairs at 2.42 Å", "energy_meV_per_magnetic_atom": 119}, {"order": "spins opposed in all of the Co–Fe2 pairs at 2.40 Å, none of the Co–Fe1 pairs at 2.41 Å and none of the Co–Fe2 pairs at 2.42 Å", "energy_meV_per_magnetic_atom": 127}]}, "ground_state": {"method": "r²SCAN", "program": "dft", "energy_above_hull_meV_per_atom": 75}, "notes_on_the_results": {"notes": ["By their coarse meshes of k-points, the list's energies can be several meV off.", "The polarisation is averaged over about 0.1 eV, and is negative since it favours the minority spin.", "This is the lowest state found from 13 collinear starts. The list's distances and energies, per Fe or Co atom, are from rougher runs with fewer k-points, on the structure relaxed from parallel spins. With the two compared states relaxed and with the full k-points, the best other state whose large spins aren't parallel (spins opposed in all of the Co–Fe2 pairs at 2.40 Å, none of Co–Fe1 at 2.41 Å and none of Co–Fe2 at 2.42 Å) lies 103 meV per Fe or Co atom higher. The list leaves out further states, from +150 up."]}}